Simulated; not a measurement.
{"formula": "Mn6Ga2CN", "space_group": "Fm-3m", "property": "magnetocrystalline anisotropy and orbital moments", "method": {"name": "r²SCAN with spin–orbit coupling, in the projected form, by second variation, summed by tetrahedra, without the spins' canting", "program": "dft", "known_error": "On 20 ferromagnetic metals in our tests, given their measured structures and orders, it had the measured easy direction for 16 and the anisotropy constant within a factor of two for 10, but another order can reverse its sign. r²SCAN has no unique form for spins that can tilt. On 60 random magnets with small cells, in the DFT code but with smearing, older PAW data and coarser k-meshes, the spin–orbit part in its multicollinear form, which we trust less, differed from the projected form's by a median of 21%, and had the other sign for 6."}, "notes": ["The anisotropy is for 0 K, and includes the dipolar energy. We haven't tested the orbital moments against measurements.", "The remaining notes are on the crystal's structure and ground state.", "r²SCAN can give a metal moments that are too large, or that the real one lacks, and can choose the wrong order."], "caution": "The crystal's structure or ground state is in some doubt; see the notes after the results.", "structure": {"cell": {"a": 7.911}, "sites": [["Mn", "24e", 0.2487, 0, 0], ["Ga", "8c", 0.25, 0.25, 0.25], ["C", "4a", 0, 0, 0], ["N", "4b", 0.5, 0.5, 0.5]], "relaxed_in": "r²SCAN", "starting_structure": "a calculated one from the Alexandria database"}, "values": {"anisotropy_constant_MJ_per_m3": -0.39, "anisotropy_energy_meV_per_magnetic_atom": -0.051, "easy_plane_at_right_angles_to": "c", "direction_is_clear_of_the_k_point_error": true, "orbital_moments_μB": {"spins along c": {"Mn": 0.011}, "spins along a": {"Mn": 0.008}}}, "ground_state": {"method": "r²SCAN", "program": "dft", "energy_above_hull_meV_per_atom": 0, "magnetic_order": "antiferromagnetic"}, "notes_on_the_results": {"notes": ["In the calculated order, spins are parallel out to 2.78 Å, and opposed in 2/3 of the Mn–Mn pairs at 2.81 Å and in none at 3.93 Å. The real crystal's pattern can be another.", "Spin–orbit coupling is added to the collinear state by second variation. In r²SCAN the spin moments within atomic spheres are Mn ±2.96, C ±0.24 μB.", "The spins lie in the plane at right angles to c. Along c they cost 0.051 meV per magnetic atom more, so K = −0.393 MJ/m³, to within about 0.016 from the k-points and how they are summed. The order has less symmetry than the crystal, and this is for the domain whose spins are reversed by the shortest step along [011] and kept by that along [110].", "In meV per magnetic atom, the energy along a less that along c is made of +0.057 from spin–orbit coupling in second variation with smearing, −0.003 from removing the smearing and −0.104 from the dipolar fields between the atoms (without a sample's shape). Half the change in each element's spin–orbit energy is Mn +0.048, Ga +0.009, C +0.000, N −0.001. That splits what two elements cause together equally between them, and would add up to the first part if second order were exact.", "Orbital moments are means over a site's atoms, projected on orthogonalised (Löwdin) atomic orbitals, in second variation, and positive where parallel to the atom's spin.", "The dipolar part is summed over the spin density of the run without spin–orbit coupling. It leaves out each atom's field on itself, taking an atom to be all the points that lie nearest to it. With touching spheres as the atoms, it would be −0.103 meV per magnetic atom, in place of −0.104.", "In its projected form, r²SCAN sees the spin density only along the direction that is being tested, so a tilt of the spins away from that direction has no exchange field. Symmetry lets the spins cant when they lie along some of these directions. The projected form leaves out the energy of that canting, which can exceed the whole anisotropy, and reverse its sign.", "The finest k-mesh has 1,960 points. The directions' energies are summed on it by tetrahedra, which have no smearing but converge more slowly with the k-mesh. The density, the spin and orbital moments and the elements' shares have a Gaussian smearing of 0.1 eV. The PAW data and the cutoff, of 561 eV, are the defaults of the DFT code.", "The remaining notes are on the crystal's structure and ground state.", "In its magnetic order, a distortion strains the crystal by up to 0.8%, which is averaged out in the structure that is given."]}, "run_times": {"this_property": ["r²SCAN single point (20 atoms, 245 k-points, spin-polarised): 15 s on 8 vCPUs (Intel Xeon).", "NumPy and SciPy, dipolar sum over the spin density: 6 s on 8 vCPUs (Intel Xeon).", "r²SCAN single point with force-theorem magnetic anisotropy, continued from the converged state (20 atoms, 245 k-points, 1,960-point k-mesh for the non-self-consistent bands, spin-polarised): 5.8 min on 8 vCPUs (Intel Xeon).", "Together these used 49 vCPU-minutes."]}}